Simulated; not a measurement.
{"formula": "TcIr", "space_group": "P-6m2", "property": "Mössbauer parameters", "of": {"nucleus": "193Ir"}, "method": {"name": "r²SCAN", "program": "dft", "known_error": "These runs use's own PAW data, which differ from the ground state's."}, "notes": ["Spin–orbit coupling is left out, which can move the gradients at and beside Ir. In our tests it moved some heavy elements' by next to nothing, and Bi's in Bi₂Se₃ by over half."], "structure": {"cell": {"a": 2.734, "c": 4.354}, "sites": [["Tc", "1a", 0, 0, 0], ["Ir", "1d", "1/3", "2/3", 0.5]], "relaxed_in": "r²SCAN", "starting_structure": "a calculated one from the Materials Project"}, "values": {"sites": {"Ir": {"isomer_shift_mm_per_s": 0.67, "quadrupole_splitting_mm_per_s": -1.14, "Vzz_1e21_V_per_m2": -7.4, "asymmetry": 0, "Vzz_axis": "along c"}}}, "ground_state": {"method": "r²SCAN", "program": "dft", "energy_above_hull_meV_per_atom": 92, "magnetic_order": "none"}, "notes_on_the_results": {"notes": ["The parameters are for atoms at rest. Velocities are for the γ ray of 73 keV. The splitting has the sign of eQVzz, for the ground level's tabulated quadrupole moment Q of +751 mb (Stone, IAEA, INDC(NDS)-0833, 2021).", "By Löwdin's projections in the DFT code, Ir's d orbitals hold 7.83 electrons, and dxy + dx²−y² − (dxz + dyz)/2 − dz² is +0.01, with z along the axis of Vzz. These counts move charge from anions to cations, so they compare only between sites with like neighbours, and to about 0.03 electron. A positive imbalance makes Vzz more positive, but uneven p orbitals, which aren't counted, often outweigh it.", "The isomer shift is against Ir metal, from the density at the nucleus by a straight line that is fitted to the measured shifts of 7 sites. So few sites make the known error itself unsure, and five of them are complex ions, which we calculated in salts of our own choice.", "The remaining notes are on the crystal's structure and ground state.", "The crystal lies 92 meV per atom above another structure of this formula, one from OQMD in space group Pmma."]}, "run_times": {"this_property": ["r²SCAN single point with electric field gradients (2 atoms, 43,706 k-points): 1.7 min on 4 vCPUs (Intel Xeon).", "r²SCAN single point with electric field gradients on a coarser k-mesh as a check (2 atoms, 17,100 k-points): 27 s on 4 vCPUs (Intel Xeon).", "r²SCAN single point (2 atoms, 8,640 k-points): 16 s on 4 vCPUs (Intel Xeon).", "Together these used 9.6 vCPU-minutes."]}}